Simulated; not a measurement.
{"material": "amorphous Al₅₂Si₂₈Hf₂₀ oxide", "family": "amorphous high-κ oxides", "design": {"base": "Al", "second": "Hf", "second_percent": 20, "third": "Si", "third_percent": 28, "fourth": null, "fourth_percent": 0, "nitrogen": 0}, "nominal_atomic_percent": {"Al": 18.98, "Hf": 7.3, "O": 63.5, "Si": 10.22}, "method": "One cell of this glass, which learned potentials quenched from the melt and DFT then relaxed. One cell's values scatter about the glass's. Springs kept the hot anions from pairing. So fast a quench leaves more disorder than a real glass has, and the composition may really crystallise or unmix. VASP then calculated the cells in r²SCAN+rVV10 at one k-point, without spin. A cell counts as relaxed if no force is over 0.15 eV/Å. A learned potential proposes how the ions follow a strain or a field, and directions in which it slides are pinned. That can leave one cell's modulus a fifth too high. The moduli are Voigt's averages, an upper bound. Neighbours are counted within 1.32 times the cation's usual distance to its three nearest anions, and their means are over the cations. The mean bond length averages each kind of bond's median. The formation energy is from the elements' crystals and molecules, whose runs had their own cutoff and k-meshes, with no correction. The electrons' responses are plain r²SCAN's. The spectrum is of independent electrons on a finer mesh, with the empty bands raised by HSE06's shift. Tauc's line is fitted where α is 30,000 to 200,000 per cm, and no gap is given where it ends well below the cells' lowest transitions. The index is at 633 nm, from ε∞ in a finite field, with that spectrum's dispersion.", "check_against_measurements": {"summary": "Against measurements on dense films and bulk glasses of oxides and oxynitrides, this method's mean error, and its root-mean-square error in a change, were: density 1% low and 5% (45 cases); Young's modulus 18% low and 21% (29 cases); index 1% high and 3% (34 cases); dielectric constant κ 3% low and 37% (76 cases); Tauc gap 13% low and 23% (31 cases, and 1 with no value). Over amorphous materials of all sorts, they were 1% high and 2% for 50 bond lengths, and 1% high and 13% for 53 coordination numbers. No formation energy or thermal conductivity was compared.", "properties": {"density": {"bar": "met", "least_change_taken_as_resolved": "12%"}, "Young's modulus": {"bar": "missed, with an error in a change of 21% (23% among films), against a bar of 11% and 64% for predicting no change", "least_change_taken_as_resolved": "26%"}, "refractive index": {"bar": "missed, with an error in a change of 4.1% among films, against a bar of 3.5% and 19% for predicting no change", "least_change_taken_as_resolved": "7%"}, "dielectric constant κ": {"bar": "missed, with an error in a change of 37% (45% among films), against a bar of 15% and 90% for predicting no change", "least_change_taken_as_resolved": "57%"}, "Tauc gap": {"bar": "missed, with an error in a change of 23%, against a bar of 9% and 39% for predicting no change", "least_change_taken_as_resolved": "26%"}, "mean bond length": {"bar": "missed, with an error in a change of 2.7% among films, against a bar of 2% and 22% for predicting no change", "least_change_taken_as_resolved": "4%"}, "mean coordination number": {"bar": "missed, with an error in a change of 13% (15% among films), against a bar of 10% and 69% for predicting no change", "least_change_taken_as_resolved": "17%"}}}, "atoms_in_the_cell": {"Al": 18, "Hf": 7, "O": 61, "Si": 10}, "density_g_per_cm3": 4.158, "youngs_modulus_gpa": 96.848, "mean_coordination": 4.514, "mean_bond_length_angstrom": 1.824, "formation_energy_ev_per_atom": -3.229, "static_dielectric_constant": 8.31, "refractive_index": 1.687, "tauc_gap_ev": 6.183, "bulk_modulus_gpa": 47.761, "shear_modulus_gpa": 41.671, "electronic_dielectric_constant": 2.799, "hse06_gap_between_levels_at_gamma_ev": 5.89, "failures": [], "structure_from_the_learned_potential": {"cubic_cell_side_angstrom": 10.633, "positions_angstrom": {"Al": [[9.521, 0.762, 5.549], [2.395, 9.271, 2.064], [6.759, 3.902, 8.218], [2.1, 10.527, 4.612], [4.099, 2.436, 8.396], [4.725, 7.084, 1.189], [3.596, 7.3, 8.832], [0.361, 8.603, 6.183], [8.638, 6.823, 5.391], [6.843, 0.146, 1.217], [0.409, 2.886, 7.123], [4.811, 9.359, 3.081], [1.991, 6.105, 2.324], [4.165, 10.486, 9.979], [0.056, 1.06, 3.241], [0.354, 2.952, 1.449], [7.292, 9.455, 9.688], [0.116, 8.368, 3.237]], "Hf": [[6.461, 3.426, 0.516], [7.135, 1.444, 3.82], [9.699, 6.581, 0.689], [4.29, 4.325, 3.194], [10.358, 10.012, 0.493], [5.456, 6.989, 5.634], [3.657, 9.668, 7.118]], "O": [[7.968, 3.405, 9.443], [0.72, 1.008, 4.913], [8.011, 3.152, 4.237], [1.34, 9.366, 8.24], [10.578, 1.212, 1.483], [8.222, 10.06, 0.441], [10.512, 3.644, 8.546], [10.151, 0.28, 9.361], [4.049, 0.671, 8.373], [9.801, 8.375, 1.806], [4.746, 5.352, 4.77], [4.762, 6.703, 10.034], [3.831, 9.012, 9.091], [3.702, 5.864, 1.928], [2.98, 3.06, 9.545], [9.493, 2.448, 6.235], [5.588, 3.023, 9.233], [2.055, 3.132, 1.345], [9.254, 5.7, 9.593], [3.415, 0.633, 5.677], [6.253, 4.57, 2.532], [4.071, 8.666, 1.562], [10.3, 8.148, 9.939], [1.744, 7.739, 2.881], [0.011, 7.391, 7.349], [8.571, 5.891, 2.183], [10.12, 10.137, 6.706], [4.15, 2.938, 6.739], [6.245, 10.333, 2.814], [1.633, 9.602, 0.571], [7.504, 8.04, 6.205], [10.034, 7.902, 4.795], [6.714, 5.319, 0.099], [0.745, 5.84, 1.208], [7.215, 6.438, 4.337], [4.556, 3.258, 1.194], [3.005, 2.807, 4.241], [0.381, 2.959, 3.297], [7.155, 7.74, 9.738], [1.159, 1.36, 7.565], [9.786, 3.728, 0.537], [4.837, 8.189, 4.342], [9.045, 5.165, 5.801], [1.986, 9.143, 5.727], [7.602, 9.982, 8.105], [6.342, 5.647, 8.133], [7.136, 3.472, 6.636], [3.546, 0.992, 0.486], [6.224, 7.177, 2.028], [5.867, 10.318, 10.45], [2.103, 4.947, 3.63], [5.329, 2.167, 4.414], [5.516, 9.596, 6.523], [9.076, 0.701, 3.787], [1.958, 6.92, 9.141], [7.667, 0.221, 5.648], [7.106, 1.841, 1.702], [3.283, 10.259, 3.288], [4.065, 7.431, 7.127], [0.83, 9.995, 3.176], [1.171, 3.779, 5.854]], "Si": [[8.422, 3.675, 5.709], [1.507, 3.602, 4.328], [7.087, 6.009, 2.746], [4.031, 2.113, 5.389], [7.134, 9.634, 6.63], [3.225, 2.575, 0.419], [0.703, 7.824, 8.743], [0.373, 0.073, 8.053], [9.459, 4.099, 9.628], [6.374, 6.376, 9.573]]}}, "structure_relaxed_by_dft": {"cubic_cell_side_angstrom": 10.612, "positions_angstrom": {"Al": [[9.503, 0.766, 5.53], [2.392, 9.259, 2.047], [6.723, 3.876, 8.193], [2.106, 10.503, 4.598], [4.07, 2.424, 8.392], [4.729, 7.065, 1.184], [3.589, 7.269, 8.816], [0.361, 8.57, 6.156], [8.612, 6.82, 5.39], [6.823, 0.14, 1.221], [0.414, 2.886, 7.112], [4.806, 9.328, 3.082], [1.995, 6.088, 2.308], [4.136, 10.449, 9.975], [0.065, 1.067, 3.224], [0.35, 2.985, 1.461], [7.275, 9.449, 9.664], [0.111, 8.35, 3.218]], "Hf": [[6.473, 3.424, 0.517], [7.129, 1.451, 3.802], [9.67, 6.574, 0.684], [4.278, 4.296, 3.178], [10.336, 10.006, 0.491], [5.444, 6.958, 5.634], [3.633, 9.641, 7.111]], "O": [[7.942, 3.388, 9.409], [0.733, 1.015, 4.893], [8.006, 3.161, 4.216], [1.349, 9.339, 8.215], [10.574, 1.232, 1.466], [8.207, 10.043, 0.442], [10.501, 3.611, 8.553], [10.138, 0.281, 9.331], [4.006, 0.662, 8.373], [9.775, 8.363, 1.788], [4.737, 5.334, 4.745], [4.767, 6.684, 10.013], [3.823, 8.978, 9.084], [3.702, 5.843, 1.909], [2.954, 3.051, 9.542], [9.48, 2.447, 6.222], [5.559, 3.014, 9.226], [2.061, 3.14, 1.377], [9.232, 5.687, 9.561], [3.412, 0.625, 5.671], [6.246, 4.559, 2.521], [4.068, 8.647, 1.555], [10.27, 8.137, 9.916], [1.739, 7.724, 2.854], [0.005, 7.371, 7.333], [8.57, 5.881, 2.2], [10.11, 10.115, 6.678], [4.138, 2.93, 6.737], [6.234, 10.311, 2.821], [1.635, 9.582, 0.546], [7.489, 8.039, 6.19], [10.005, 7.879, 4.773], [6.724, 5.315, 0.091], [0.73, 5.808, 1.21], [7.192, 6.415, 4.347], [4.565, 3.241, 1.194], [2.991, 2.803, 4.243], [0.37, 2.967, 3.301], [7.155, 7.733, 9.698], [1.176, 1.36, 7.541], [9.722, 3.721, 0.554], [4.824, 8.17, 4.349], [9.019, 5.164, 5.813], [1.98, 9.116, 5.705], [7.603, 9.985, 8.088], [6.328, 5.63, 8.097], [7.111, 3.445, 6.612], [3.525, 0.982, 0.508], [6.224, 7.167, 2.03], [5.847, 10.297, 10.431], [2.097, 4.944, 3.62], [5.32, 2.172, 4.4], [5.5, 9.593, 6.525], [9.063, 0.706, 3.769], [1.95, 6.892, 9.136], [7.654, 0.229, 5.627], [7.096, 1.835, 1.699], [3.283, 10.237, 3.278], [4.053, 7.416, 7.114], [0.829, 9.976, 3.153], [1.171, 3.799, 5.857]], "Si": [[8.405, 3.67, 5.697], [1.5, 3.608, 4.33], [7.077, 5.992, 2.752], [4.024, 2.108, 5.382], [7.115, 9.63, 6.618], [3.22, 2.569, 0.439], [0.702, 7.803, 8.727], [0.384, 0.072, 8.024], [9.431, 4.083, 9.611], [6.374, 6.366, 9.539]]}}, "run_times": ["melt and quench on the learned potential PET-MAD-S 1.6 (with VASP's single points, to correct its pressure), 6 runs (96 to 104 atoms): 6,635 to 9,510 s each on 4 vCPUs (AMD EPYC).", "r²SCAN+rVV10 relaxation in VASP, 6 runs (96 to 104 atoms): 324 to 942 s each on 16 vCPUs (AMD EPYC, Intel Xeon).", "r²SCAN response to a field in VASP, 4 runs (96 to 104 atoms): 643 to 2,367 s each on 16 vCPUs (AMD EPYC, Intel Xeon).", "r²SCAN+rVV10 force constants in VASP, 4 runs (96 to 104 atoms): 405 to 1,163 s each on 16 vCPUs (AMD EPYC).", "r²SCAN+rVV10 elastic constants in VASP, 6 runs (96 to 104 atoms): 676 to 1,514 s each on 16 vCPUs (AMD EPYC).", "HSE06 levels in VASP, 4 runs (96 to 104 atoms): 97 to 284 s each on 16 vCPUs (AMD EPYC, Intel Xeon).", "r²SCAN optical spectrum in VASP, 4 runs (96 to 104 atoms): 398 to 632 s each on 16 vCPUs (AMD EPYC, Intel Xeon)."]}